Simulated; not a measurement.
{"material": "amorphous Ta₅₄Hf₂₅Ti₆Te₁₅ oxide", "family": "optical oxide films and glasses", "design": {"base": "Ta", "second": "Ti", "second_percent": 6, "third": "Hf", "third_percent": 25, "fourth": "Te", "fourth_percent": 15}, "nominal_atomic_percent": {"Hf": 7.65, "O": 69.42, "Ta": 16.51, "Te": 4.59, "Ti": 1.83}, "method": "One cell of this glass, which learned potentials quenched from the melt and DFT then relaxed. One cell's values scatter about the glass's. Springs kept the hot anions from pairing. So fast a quench leaves more disorder than a real glass has, and the composition may really crystallise or unmix. VASP then calculated the cells in r²SCAN+rVV10 at one k-point, without spin. A cell counts as relaxed if no force is over 0.15 eV/Å. A learned potential proposes how the ions follow a strain or a field, and directions in which it slides are pinned. That can leave one cell's modulus a fifth too high. The moduli are Voigt's averages, an upper bound. Neighbours are counted within 1.32 times the cation's usual distance to its three nearest anions, and their means are over the cations. The mean bond length averages each kind of bond's median. The formation energy is from the elements' crystals and molecules, whose runs had their own cutoff and k-meshes, with no correction. The electrons' responses are plain r²SCAN's. The spectrum is of independent electrons on a finer mesh, with the empty bands raised by HSE06's shift. Tauc's line is fitted where α is 30,000 to 200,000 per cm, and no gap is given where it ends well below the cells' lowest transitions. The index is at 633 nm, from ε∞ in a finite field, with that spectrum's dispersion.", "check_against_measurements": {"summary": "Against measurements on dense films and bulk glasses of oxides and oxynitrides, this method's mean error, and its root-mean-square error in a change, were: density 1% low and 5% (45 cases); Young's modulus 18% low and 21% (29 cases); index 1% high and 3% (34 cases); dielectric constant κ 3% low and 37% (76 cases); Tauc gap 13% low and 23% (31 cases, and 1 with no value). Over amorphous materials of all sorts, they were 1% high and 2% for 50 bond lengths, and 1% high and 13% for 53 coordination numbers. No formation energy or thermal conductivity was compared.", "properties": {"density": {"bar": "met", "least_change_taken_as_resolved": "12%"}, "Young's modulus": {"bar": "missed, with an error in a change of 21% (23% among films), against a bar of 11% and 64% for predicting no change", "least_change_taken_as_resolved": "26%"}, "refractive index": {"bar": "missed, with an error in a change of 4.1% among films, against a bar of 3.5% and 19% for predicting no change", "least_change_taken_as_resolved": "7%"}, "dielectric constant κ": {"bar": "missed, with an error in a change of 37% (45% among films), against a bar of 15% and 90% for predicting no change", "least_change_taken_as_resolved": "57%"}, "Tauc gap": {"bar": "missed, with an error in a change of 23%, against a bar of 9% and 39% for predicting no change", "least_change_taken_as_resolved": "26%"}, "mean bond length": {"bar": "missed, with an error in a change of 2.7% among films, against a bar of 2% and 22% for predicting no change", "least_change_taken_as_resolved": "4%"}, "mean coordination number": {"bar": "missed, with an error in a change of 13% (15% among films), against a bar of 10% and 69% for predicting no change", "least_change_taken_as_resolved": "17%"}}}, "atoms_in_the_cell": {"Hf": 8, "O": 68, "Ta": 16, "Te": 4, "Ti": 2}, "density_g_per_cm3": 7.237, "mean_coordination": 5.567, "mean_bond_length_angstrom": 1.99, "formation_energy_ev_per_atom": -2.954, "static_dielectric_constant": 16.338, "refractive_index": 2.068, "tauc_gap_ev": 4.171, "electronic_dielectric_constant": 4.107, "hse06_gap_between_levels_at_gamma_ev": 4.145, "failures": ["It gave no elastic constants. They came out unstable, which this method's noise can cause."], "structure_from_the_learned_potential": {"cubic_cell_side_angstrom": 11.216, "positions_angstrom": {"Hf": [[0.902, 5.054, 2.059], [10.301, 3.179, 8.036], [0.248, 10.465, 10.258], [3.504, 0.633, 9.639], [10.24, 8.255, 7.99], [0.988, 9.652, 4.96], [9.28, 2.058, 0.01], [6.885, 8.786, 7.488]], "O": [[1.275, 9.707, 2.959], [5.411, 0.151, 9.666], [7.932, 0.806, 1.286], [5.38, 1.675, 5.856], [10.545, 10.195, 8.423], [2.552, 6.285, 2.306], [2.175, 10.513, 10.045], [8.357, 8.175, 9.023], [10.071, 4.9, 1.822], [10.014, 10.559, 3.314], [7.446, 6.272, 2.213], [8.868, 6.455, 10.974], [1.44, 3.393, 0.925], [10.981, 8.398, 10.134], [2.276, 5.723, 6.268], [7.697, 1.572, 10.105], [5.086, 5.508, 7.855], [5.029, 1.686, 1.129], [7.947, 10.677, 8.333], [0.176, 7.167, 1.337], [2.931, 1.295, 7.924], [6.692, 8.382, 0.657], [9.019, 4.56, 4.308], [0.051, 1.327, 7.246], [0.977, 0.614, 4.47], [3.367, 4.828, 9.633], [7.375, 10.011, 3.428], [10.492, 10.384, 5.816], [3.978, 6.877, 0.039], [9.065, 8.583, 1.748], [7.952, 3.34, 1.204], [4.539, 10.517, 4.41], [6.598, 1.323, 3.757], [8.844, 8.759, 6.595], [5.796, 8.038, 9.104], [10.713, 8.309, 4.15], [3.029, 2.203, 10.737], [5.848, 10.717, 7.098], [2.196, 10.502, 6.352], [2.072, 0.962, 1.879], [8.282, 7.805, 4.142], [9.088, 4.58, 7.045], [0.133, 3.98, 6.199], [10.634, 6.351, 8.721], [6.559, 3.741, 3.152], [5.367, 7.954, 3.2], [10.512, 1.763, 1.856], [6.223, 5.846, 10.295], [2.944, 7.385, 8.617], [0.995, 3.375, 8.844], [11.152, 10.3, 1.037], [8.905, 1.764, 7.552], [0.915, 5.389, 10.952], [6.538, 4.178, 5.866], [8.14, 11.14, 5.646], [6.369, 9.072, 5.479], [4.168, 2.293, 3.395], [3.956, 4.211, 1.072], [4.033, 4.497, 4.753], [4.443, 7.907, 6.511], [2.092, 3.667, 3.138], [2.398, 2.655, 5.653], [10.691, 1.008, 10.309], [0.53, 5.313, 4.09], [7.254, 6.735, 6.954], [2.652, 8.278, 4.864], [9.695, 3.52, 9.894], [0.747, 8.172, 6.771]], "Ta": [[5.386, 3.19, 4.638], [8.971, 9.568, 4.674], [7.246, 7.394, 10.413], [1.978, 3.813, 10.292], [0.347, 0.466, 2.602], [7.314, 8.291, 2.57], [6.69, 1.914, 1.954], [6.181, 0.014, 5.242], [8.351, 4.719, 2.522], [4.444, 6.408, 9.361], [1.729, 1.096, 6.456], [4.592, 8.684, 4.734], [2.543, 7.422, 6.763], [10.881, 8.726, 2.247], [3.208, 2.475, 1.788], [10.689, 6.582, 10.575]], "Te": [[10.266, 5.379, 5.531], [6.762, 0.994, 8.58], [7.001, 4.977, 7.51], [4.283, 5.98, 1.673]], "Ti": [[9.504, 0.091, 7.2], [2.14, 4.267, 4.932]]}}, "structure_relaxed_by_dft": {"cubic_cell_side_angstrom": 11.135, "positions_angstrom": {"Hf": [[0.895, 4.97, 2.022], [10.242, 3.167, 7.975], [0.244, 10.355, 10.189], [3.531, 0.535, 9.643], [10.142, 8.154, 7.966], [0.985, 9.573, 4.948], [9.262, 2.079, 0.033], [6.799, 8.75, 7.447]], "O": [[1.272, 9.633, 2.953], [5.449, 0.077, 9.652], [7.888, 0.807, 1.314], [5.308, 1.706, 5.836], [10.486, 10.097, 8.363], [2.529, 6.208, 2.315], [2.174, 10.35, 10.006], [8.267, 8.126, 8.963], [9.997, 4.842, 1.695], [9.946, 10.478, 3.303], [7.374, 6.26, 2.121], [8.753, 6.372, 10.881], [1.393, 3.298, 0.892], [10.851, 8.289, 10.079], [2.233, 5.669, 6.258], [7.694, 1.561, 10.045], [5.056, 5.518, 7.758], [4.972, 1.618, 1.063], [7.882, 10.604, 8.285], [0.168, 7.078, 1.329], [2.959, 1.24, 7.942], [6.583, 8.401, 0.648], [8.976, 4.54, 4.222], [0.079, 1.312, 7.22], [0.99, 0.629, 4.466], [3.401, 4.742, 9.514], [7.314, 9.984, 3.391], [10.418, 10.342, 5.774], [3.885, 6.849, 0.057], [8.99, 8.536, 1.698], [7.842, 3.336, 1.125], [4.494, 10.468, 4.36], [6.58, 1.381, 3.778], [8.778, 8.742, 6.562], [5.723, 7.992, 9.052], [10.615, 8.238, 4.129], [3.013, 2.141, 10.658], [5.778, 10.665, 7.067], [2.21, 10.404, 6.333], [2.083, 0.878, 1.841], [8.2, 7.75, 4.101], [9.008, 4.547, 6.967], [0.11, 3.919, 6.115], [10.552, 6.251, 8.655], [6.523, 3.756, 3.098], [5.326, 7.88, 3.169], [10.443, 1.781, 1.868], [6.127, 5.801, 10.256], [2.881, 7.353, 8.597], [1.032, 3.339, 8.714], [11.067, 10.23, 1.04], [8.84, 1.759, 7.539], [0.989, 5.342, 10.861], [6.508, 4.205, 5.802], [8.076, 11.093, 5.623], [6.339, 9.035, 5.426], [4.187, 2.307, 3.327], [3.845, 4.185, 0.997], [4.001, 4.536, 4.664], [4.413, 7.921, 6.506], [2.051, 3.569, 3.115], [2.463, 2.65, 5.655], [10.633, 1.004, 10.21], [0.52, 5.273, 4.045], [7.227, 6.72, 6.89], [2.626, 8.191, 4.831], [9.694, 3.567, 9.855], [0.714, 8.118, 6.724]], "Ta": [[5.352, 3.195, 4.602], [8.883, 9.502, 4.656], [7.164, 7.355, 10.363], [1.99, 3.76, 10.19], [0.358, 0.467, 2.615], [7.236, 8.267, 2.522], [6.619, 1.914, 1.929], [6.124, 0.049, 5.207], [8.269, 4.701, 2.45], [4.397, 6.365, 9.304], [1.769, 1.094, 6.457], [4.549, 8.634, 4.699], [2.515, 7.378, 6.739], [10.803, 8.651, 2.228], [3.164, 2.422, 1.731], [10.593, 6.451, 10.526]], "Te": [[10.197, 5.346, 5.46], [6.718, 0.999, 8.558], [6.959, 4.973, 7.452], [4.238, 5.918, 1.65]], "Ti": [[9.446, 0.079, 7.168], [2.146, 4.238, 4.892]]}}, "run_times": ["melt and quench on the learned potential PET-MAD-S 1.6 (with VASP's single points, to correct its pressure), 6 runs (98 to 102 atoms): 6,262 to 8,311 s each on 4 vCPUs (AMD EPYC, Intel Xeon).", "r²SCAN+rVV10 relaxation in VASP, 6 runs (98 to 102 atoms): 548 to 2,011 s each on 16 vCPUs (AMD EPYC, Intel Xeon).", "r²SCAN response to a field in VASP, 4 runs (98 atoms): 985 to 2,641 s each on 16 vCPUs (AMD EPYC, Intel Xeon).", "r²SCAN+rVV10 force constants in VASP, 4 runs (98 atoms): 777 to 1,087 s each on 16 vCPUs (AMD EPYC).", "r²SCAN+rVV10 elastic constants in VASP, 5 runs (98 to 102 atoms): 1,099 to 1,535 s each on 16 vCPUs (AMD EPYC, Intel Xeon).", "HSE06 levels in VASP, 4 runs (98 atoms): 228 to 293 s each on 16 vCPUs (AMD EPYC).", "r²SCAN optical spectrum in VASP, 4 runs (98 atoms): 692 to 1,134 s each on 16 vCPUs (AMD EPYC, Intel Xeon).", "r²SCAN response to a field in VASP (again, by damped steps, as the Born charges had missed their sum rule) (98 atoms): 4,513 s on 16 vCPUs (AMD EPYC).", "r²SCAN+rVV10 elastic constants in VASP, with no result: 1,479 s on 16 vCPUs (AMD EPYC)."]}